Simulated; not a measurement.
{"formula": "CdBeS2", "space_group": "P-4m2", "property": "Seebeck coefficient against doping and temperature", "of": {"carriers": "electrons"}, "method": {"name": "Boltzmann equation at a constant relaxation time, on HSE06's bands with spin–orbit coupling, as our own script fitted them to its levels and r²SCAN's", "program": "The DFT code and BoltzTraP2 26.3.1", "known_error": "In our only tests with gaps over 1 eV in r²SCAN, on three oxides and TiCoSb, whose gaps reach 2.2 eV, it fell short of all 14 measured coefficients, typically by a third."}, "notes": ["BoltzTraP2 interpolated the bands from 182 k-points that symmetry leaves distinct, and misses further points near the edges by about 1 meV.", "Each mass is that of one parabolic band with as many electrons and the same conductivity or Seebeck coefficient.", "The values without an axis are for grains of all orientations side by side.", "While one sign of carrier conducts, the coefficient depends on how the relaxation time changes with energy, and not on its length. The second set of values has scattering in proportion to the density of states, which in doped crystals missed measurements by more, nearly always falling short, and sometimes had the wrong sign.", "The highest power factor is sought among the dopings of 10¹⁷ to 10²¹ per cm³ that give the coefficient the carriers' own sign, and leave the Fermi level within 0.5 eV of the gap.", "Doping only moves the Fermi level in the static crystal's bands, which is crude at 10²¹ per cm³. Phonon drag and polarons are left out, and whether the crystal can be so doped or so heated isn't calculated.", "The remaining notes are on the crystal's structure and ground state.", "The gap in r²SCAN is typically 20 to 30% too narrow, by our tests."], "caution": "Some of these results are doubtful; see the notes after them.", "values": {"net_doping_per_cm3": [1e+18, 1e+19, 1e+20, 1e+21], "seebeck_coefficient_microvolt_per_K": {"300 K": [-317, -139, -37, null], "600 K": [-408, -217, -73, null], "900 K": [-463, -269, -107, null]}, "seebeck_coefficient_with_scattering_by_density_of_states_microvolt_per_K": {"300 K": [-268, -100, -18, null], "600 K": [-356, -169, -38, null], "900 K": [-407, -215, -59, null]}, "seebeck_coefficient_by_axis_microvolt_per_K": {"a": {"300 K": [-317, -138, -37, null], "600 K": [-407, -216, -72, null], "900 K": [-461, -267, -104, null]}, "c": {"300 K": [-318, -140, -39, null], "600 K": [-410, -219, -76, null], "900 K": [-466, -272, -111, null]}}, "conductivity_over_relaxation_time_1e18_per_ohm_m_s": {"300 K": [0.11, 1.1, 9.1, null], "600 K": [0.1, 1.0, 8.9, null], "900 K": [0.098, 0.96, 8.6, null]}, "conductivity_over_relaxation_time_by_axis_1e18_per_ohm_m_s": {"a": {"300 K": [0.11, 1.1, 9.1, null], "600 K": [0.1, 1.0, 8.9, null], "900 K": [0.099, 0.98, 8.6, null]}, "c": {"300 K": [0.1, 1.0, 9.0, null], "600 K": [0.099, 0.98, 8.9, null], "900 K": [0.095, 0.94, 8.7, null]}}, "fermi_level_above_the_conduction_band_bottom_eV": {"300 K": [-0.03, 0.06, 0.28, null], "600 K": [-0.11, 0.02, 0.27, null], "900 K": [-0.22, -0.03, 0.25, null]}, "conductivity_mass_in_electron_masses": {"300 K": [0.26, 0.27, 0.31, null], "600 K": [0.27, 0.28, 0.32, null], "900 K": [0.29, 0.29, 0.33, null]}, "seebeck_mass_in_electron_masses": {"300 K": [0.25, 0.25, 0.27, null], "600 K": [0.26, 0.26, 0.27, null], "900 K": [0.26, 0.26, 0.28, null]}, "highest_power_factor_over_relaxation_time_1e10_W_per_m_K2_s": {"300 K": 2.0, "600 K": 5.6, "900 K": 10}, "doping_at_that_power_factor_per_cm3": {"300 K": 1e+19, "600 K": 3e+19, "900 K": 6e+19}, "seebeck_coefficient_at_that_power_factor_microvolt_per_K": {"300 K": -131, "600 K": -134, "900 K": -136}, "gap_of_these_bands_eV": 3.2}, "structure": {"cell": {"a": 3.709, "c": 5.618}, "sites": [["Cd", "1a", 0, 0, 0], ["Be", "1c", 0.5, 0.5, 0.5], ["S", "2g", 0, 0.5, 0.3013]], "relaxed_in": "r²SCAN", "starting_structure": "a calculated one from the Open Quantum Materials Database"}, "ground_state": {"method": "r²SCAN", "program": "dft", "energy_above_hull_meV_per_atom": 95, "magnetic_order": "none"}, "notes_on_the_results": {"notes": ["The bands are r²SCAN's, corrected by a fit to HSE06's own levels at 63 k-points. Near the edges the fit misses a point that is left out of it by about 2 meV, on average.", "The bands have a gap of 3.20 eV, against a gap of 2.66 eV in r²SCAN with spin–orbit coupling.", "Within 0.3 eV of their bottom, the conduction bands have minima at Γ (one valley).", "A null Seebeck coefficient at one doping is where the Fermi level would lie over 0.5 eV beyond the gap, which wasn't calculated."]}, "run_times": {"this_property": ["r²SCAN+SOC single point with band energies, 4 runs (4 atoms, 108 k-points): from 13 s (bands at 15 k-points) to 27 s (bands at 97 k-points) on 4 vCPUs (Intel Xeon), summing to 74 s.", "Gaussian-process model of a hybrid's correction to the bands, 3 runs: 1 s each on 4 vCPUs (AMD EPYC), summing to 3 s.", "HSE06+SOC single point with band energies, 2 runs (4 atoms, 64 k-points, light settings): 44 s (bands at 28 k-points) and 61 s (bands at 20 k-points) on 16 vCPUs (Intel Xeon).", "BoltzTraP2, band interpolation and Boltzmann transport (4 atoms, 10 bands, 182 irreducible k-points): 7 s on 4 vCPUs (AMD EPYC).", "BoltzTraP2, band interpolation and search for valleys (4 atoms, 10 bands, 182 irreducible k-points): 5 s on 4 vCPUs (AMD EPYC).", "Together these used 34 vCPU-minutes."]}}